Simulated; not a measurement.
{"material": "Pd on InAlAs₂(110)", "family": "semiconductors under one contact", "design": {"semiconductor": "InAlAs2", "face": "(110)", "contact": "Pd"}, "name": "Pd on InAlAs₂(110)", "semiconductor": "InAlAs2", "semiconductor_face": "(110)", "contact": "Pd", "contact_structure": "fcc", "contact_space_group": "Fm-3m", "spin": "none, so any magnetic order is left out", "terminating_element": null, "segregated_element": null, "method": "Periodic cells of alternating semiconductor and contact, each with two interfaces and its own orientation of the contact, which takes the strain. The learned potential PET-MAD chose each cell's endings and arrangement. Our DFT code then relaxed all but the semiconductor's middle in r²SCAN (PAW, 480 eV). A barrier joins r²SCAN's Fermi level to the bulk's HSE06 band edges through the electrostatic potential in that middle, with spin–orbit coupling in the valence edge. It and the interface energy are means of the cell's two interfaces. The interface energy is against the bulk semiconductor and the strained contact, whose strain energy is the learned potential's, at the chemical potentials given, which are in the middle of any range that is left free, and against the pure element for any added atoms. That with no reservoir has each cell at the potentials that favour it least, of those that the two crystals allow with the difference between the two mixed elements held as given. A relaxation has settled once its forces are under 0.12 eV/Å and the next step promises under 0.03 eV, or once they are under 0.35 eV/Å and two steps have gained under 0.03 eV.", "check_against_measurements": {"summary": "The calculated electron barriers were compared with 84 published values, for cleanly laid metals and a few silicides on 16 semiconductors, and their difference between two semiconductors under one contact was 0.42 eV off (root mean square), or 0.38 eV without two partly finished cases. Diamond, SiC, GaN and ZnO were then set aside, as their barriers had been 0.6 to 1.2 eV off in separate checks of changing the contact, and on the other eleven it was 0.30 eV off, against 0.58 eV for predicting none, with barriers that were 0.16 eV too low on average, and nearly 0.4 eV on ZnS, ZnTe and CdTe. The difference between two contacts on one III–V crystal was worse than predicting none, and so was that between two nitrides or other such compounds on Si or Ge. On Ge, counting a later comparison, six of the seven contacts that were calculated under 0.35 eV measure 0.49 to 0.60. The ordered alloys, InAs, GaSb, AlSb, AlP, BP, BAs, BeTe, CdSe, the polar faces of CdS, compound contacts on any of these but Si and Ge, hole barriers, interface energies and the effect of changing the face are unchecked.", "properties": {"electron barrier": {"bar": "missed, with an error in a change of 0.42 eV, against a bar of 0.40 and 1.50 for predicting no change, once two partly finished cases are counted", "least_change_taken_as_resolved": "0.45 eV"}}, "failed": {"a barrier's change between two contacts on one III–V crystal": "an error in a change of 0.22 eV, against a bar of 0.40 and 0.17 for predicting no change", "a barrier's change between two nitrides or other such compounds on Si or Ge": "an error in a change of 0.36 eV, against a bar of 0.40 and 0.26 for predicting no change"}}, "notes": ["arsenic's chemical potential is against its layers as r²SCAN relaxed them, which lie much further apart than in grey arsenic", "every interface is clean and at 0 K; the search lets the outer 3 to 4 Å of each crystal mix, which for a reactive metal can take up most or all of the contact, as that may be only 11 Å thick", "the search is short and can miss the lowest arrangement, and the barriers have no image lowering or band bending", "the k-mesh is shifted to leave out the zone's centre, so states at a band's very edge aren't sampled; a negative barrier means that the Fermi level lies in the band, and its size is rough", "VASP supplied the band edges' small steps from the k-mesh to the true extrema, and the spin–orbit shift", "the two mixed elements' chemical potentials differ as the energies of formation of InAs and AlAs do, or as nearly as the contact allows", "InAlAs₂ is an ordered crystal, which stands for the alloy with equal parts"], "caution": "Some of these results are doubtful; see the notes after them.", "electron_barrier_eV": 0.64, "hole_barrier_eV": 0.72, "hse06_band_gap_eV": 1.36, "interface_energy_J_per_m2": -1.58, "interface_energy_with_no_reservoir_J_per_m2": -1.46, "values_are": "means over the cells", "cells_without_a_result": 0, "barrier_standard_error_eV": 0.07, "barrier_standard_error_is": "from the 0.14 eV by which such a contact's cells usually scatter", "chemical_potentials_against_the_elements_eV": {"In": -0.37, "Al": -0.85, "As": -0.37, "Pd": 0.0}, "cells": [{"contact_face": "(110)", "contact_strains_percent": [6.8, 6.3], "area_angstrom2": 49.0, "formula": "Al16As25In12Pd42", "electron_barrier_eV": 0.66, "hole_barrier_eV": 0.7, "interface_energy_J_per_m2": -2.25, "depth_of_the_deepest_atom_whose_bonding_differs_from_the_bulks_angstrom": 4.2, "k_mesh": [4, 4, 1], "largest_force_eV_per_angstrom": 0.088, "relaxation_settled": true, "thickest_mixed_layer_angstrom": 5.9, "contact_atoms": 42, "contact_atoms_over_3.6_angstrom_from_the_semiconductors": 4, "structure_from_the_learned_potential": {"lattice_angstrom": [[4.156, 5.901, 0.0], [-4.156, 5.901, 0.0], [0.293, -4.908, 38.204]], "species": ["Al", "Pd", "Pd", "Pd", "As", "Al", "Al", "Pd", "Pd", "Pd", "Pd", "Pd", "In", "Pd", "In", "As", "As", "Pd", "Pd", "Pd", "Pd", "Al", "Al", "As", "As", "As", "As", "In", "In", "Al", "As", "Al", "As", "As", "As", "In", "In", "Al", "As", "Al", "As", "As", "As", "In", "In", "Al", "As", "Al", "As", "As", "As", "In", "In", "Al", "Al", "As", "As", "As", "As", "In", "Pd", "Pd", "Pd", "In", "Pd", "Al", "Pd", "Pd", "Al", "As", "Pd", "Pd", "Pd", "Pd", "Pd", "Pd", "Pd", "Al", "As", "Pd", "Pd", "Pd", "Pd", "Pd", "Pd", "Pd", "Pd", "Pd", "Pd", "Pd", "Pd", "Pd", "Pd", "Pd", "Pd"], "cartesian_positions_angstrom": [[-0.123, 7.52, -14.705], [-0.231, 4.672, -14.332], [-0.015, 10.173, -14.426], [0.113, 1.816, -13.97], [-2.547, 5.751, -13.429], [-2.085, 3.118, -13.411], [1.919, 3.972, -13.293], [1.64, 6.568, -13.185], [-0.217, 8.544, -12.154], [-0.679, 5.618, -11.7], [-0.321, 11.348, -11.731], [-0.878, 2.866, -11.371], [-2.695, 7.535, -11.377], [1.617, 4.198, -10.667], [1.553, 6.877, -10.547], [-0.412, 10.209, -9.383], [-0.405, 4.432, -9.268], [-2.543, 5.634, -9.494], [-0.825, 7.816, -9.434], [1.711, 8.902, -8.89], [0.234, 2.065, -8.871], [0.042, 11.704, -7.32], [-0.012, 5.896, -7.265], [2.118, 7.163, -7.271], [-2.051, 7.286, -7.284], [0.0, 10.455, -5.194], [0.0, 4.554, -5.194], [2.078, 2.951, -5.194], [2.078, 8.852, -5.194], [4.156, 5.901, -3.117], [-2.078, 7.249, -3.117], [0.0, 5.901, -3.117], [2.078, 7.249, -3.117], [0.0, 10.455, -1.039], [0.0, 4.554, -1.039], [2.078, 2.951, -1.039], [2.078, 8.852, -1.039], [4.156, 5.901, 1.039], [-2.078, 7.249, 1.039], [0.0, 5.901, 1.039], [2.078, 7.249, 1.039], [0.0, 10.455, 3.117], [0.0, 4.554, 3.117], [2.078, 2.951, 3.117], [2.078, 8.852, 3.117], [4.156, 5.901, 5.194], [-2.078, 7.249, 5.194], [0.0, 5.901, 5.194], [2.078, 7.249, 5.194], [0.027, 4.534, 7.229], [-0.017, 10.45, 7.264], [-2.068, 8.841, 7.267], [2.083, 8.859, 7.321], [0.049, 5.89, 9.278], [-0.051, 11.812, 9.317], [-2.07, 7.134, 9.283], [2.055, 7.348, 9.57], [0.099, 4.057, 10.951], [0.124, 10.256, 11.223], [-1.822, 8.478, 11.504], [2.132, 8.903, 11.586], [2.673, 6.223, 11.826], [-1.28, 5.721, 12.074], [0.591, 7.249, 13.257], [0.921, 4.32, 13.325], [-0.281, 1.907, 13.376], [0.536, 11.148, 13.475], [-2.014, 7.632, 14.052], [-1.375, 4.839, 14.467], [-1.153, 9.851, 14.743], [2.51, 6.341, 14.834], [1.076, 9.0, 15.451], [-0.126, 3.026, 15.658], [-0.14, 6.39, 15.959], [-3.048, 6.028, 16.091], [2.304, 4.206, 17.001], [2.374, 7.136, 17.283], [-1.777, 4.051, 17.441], [-1.788, 7.622, 17.462], [0.273, 2.556, 18.398], [0.217, 5.402, 18.427], [0.28, 8.482, 18.379], [0.248, 11.31, 18.519], [-1.846, 3.885, 19.861], [-1.812, 6.806, 19.728], [2.332, 3.975, 19.749], [2.3, 6.873, 19.862], [0.202, 11.302, 21.18], [0.299, 2.404, 21.098], [0.274, 5.374, 21.1], [0.211, 8.358, 21.182], [2.293, 7.117, 22.473], [-1.852, 3.988, 22.594], [-1.806, 6.796, 22.461], [2.346, 3.788, 22.439]]}, "structure_relaxed_in_r2scan": {"lattice_angstrom": [[4.156, 5.901, 0.0], [-4.156, 5.901, 0.0], [0.35, -4.865, 38.211]], "species": ["Al", "Pd", "Pd", "Pd", "As", "Al", "Al", "Pd", "Pd", "Pd", "Pd", "Pd", "In", "Pd", "In", "As", "As", "Pd", "Pd", "Pd", "Pd", "Al", "Al", "As", "As", "As", "As", "In", "In", "Al", "As", "Al", "As", "As", "As", "In", "In", "Al", "As", "Al", "As", "As", "As", "In", "In", "Al", "As", "Al", "As", "As", "As", "In", "In", "Al", "Al", "As", "As", "As", "As", "In", "Pd", "Pd", "Pd", "In", "Pd", "Al", "Pd", "Pd", "Al", "As", "Pd", "Pd", "Pd", "Pd", "Pd", "Pd", "Pd", "Al", "As", "Pd", "Pd", "Pd", "Pd", "Pd", "Pd", "Pd", "Pd", "Pd", "Pd", "Pd", "Pd", "Pd", "Pd", "Pd", "Pd"], "cartesian_positions_angstrom": [[-0.198, 7.526, -14.653], [-0.252, 4.595, -14.293], [-0.051, 10.202, -14.431], [0.082, 1.753, -13.982], [-2.49, 5.7, -13.394], [-2.142, 3.085, -13.449], [1.911, 3.951, -13.302], [1.633, 6.557, -13.228], [-0.218, 8.578, -12.146], [-0.613, 5.677, -11.646], [-0.292, 11.372, -11.767], [-0.821, 2.923, -11.455], [-2.668, 7.525, -11.38], [1.668, 4.21, -10.682], [1.637, 6.901, -10.593], [-0.422, 10.178, -9.326], [-0.384, 4.459, -9.295], [-2.57, 5.602, -9.511], [-0.803, 7.752, -9.382], [1.751, 8.882, -8.904], [0.315, 2.091, -8.915], [-0.004, 11.712, -7.33], [-0.026, 5.89, -7.268], [2.086, 7.16, -7.242], [-2.094, 7.211, -7.231], [0.0, 10.455, -5.194], [0.0, 4.554, -5.194], [2.078, 2.951, -5.194], [2.078, 8.852, -5.194], [4.156, 5.901, -3.117], [-2.078, 7.249, -3.117], [0.0, 5.901, -3.117], [2.078, 7.249, -3.117], [0.0, 10.455, -1.039], [0.0, 4.554, -1.039], [2.078, 2.951, -1.039], [2.078, 8.852, -1.039], [4.156, 5.901, 1.039], [-2.078, 7.249, 1.039], [0.0, 5.901, 1.039], [2.078, 7.249, 1.039], [0.0, 10.455, 3.117], [0.0, 4.554, 3.117], [2.078, 2.951, 3.117], [2.078, 8.852, 3.117], [4.156, 5.901, 5.194], [-2.078, 7.249, 5.194], [0.0, 5.901, 5.194], [2.078, 7.249, 5.194], [0.038, 4.529, 7.206], [0.016, 10.434, 7.237], [-2.052, 8.838, 7.27], [2.109, 8.84, 7.331], [0.096, 5.876, 9.248], [0.002, 11.786, 9.288], [-2.02, 7.122, 9.269], [2.116, 7.284, 9.524], [0.124, 4.084, 10.924], [0.159, 10.322, 11.255], [-1.801, 8.457, 11.516], [2.15, 8.856, 11.524], [2.546, 6.18, 11.896], [-1.305, 5.653, 12.129], [0.546, 7.256, 13.326], [0.88, 4.243, 13.333], [-0.338, 1.904, 13.415], [0.505, 11.219, 13.512], [-2.043, 7.635, 14.076], [-1.397, 4.848, 14.51], [-1.18, 9.856, 14.744], [2.479, 6.331, 14.886], [1.046, 9.04, 15.48], [-0.141, 3.047, 15.702], [-0.152, 6.43, 15.98], [-3.061, 6.02, 16.107], [2.316, 4.253, 17.013], [2.37, 7.196, 17.306], [-1.798, 4.079, 17.459], [-1.824, 7.645, 17.472], [0.272, 2.618, 18.451], [0.211, 5.411, 18.425], [0.247, 8.516, 18.394], [0.229, 11.35, 18.528], [-1.86, 3.893, 19.861], [-1.821, 6.848, 19.747], [2.339, 3.981, 19.774], [2.288, 6.87, 19.879], [0.198, 11.279, 21.216], [0.261, 2.384, 21.152], [0.264, 5.339, 21.111], [0.232, 8.313, 21.193], [2.312, 7.105, 22.504], [-1.836, 3.994, 22.598], [-1.827, 6.77, 22.454], [2.348, 3.737, 22.427]]}}, {"contact_face": "(100)", "contact_strains_percent": [6.8, 0.2], "area_angstrom2": 49.0, "formula": "Al15As25In13Pd43", "electron_barrier_eV": 0.62, "hole_barrier_eV": 0.74, "interface_energy_J_per_m2": -1.41, "rough_electron_barriers_at_the_semiconductors_upper_and_lower_faces_from_the_field_in_its_middle_eV": [0.54, 0.69], "depth_of_the_deepest_atom_whose_bonding_differs_from_the_bulks_angstrom": 4.1, "k_mesh": [4, 4, 1], "largest_force_eV_per_angstrom": 0.066, "relaxation_settled": true, "thickest_mixed_layer_angstrom": 5.7, "contact_atoms": 43, "contact_atoms_over_3.6_angstrom_from_the_semiconductors": 8, "structure_from_the_learned_potential": {"lattice_angstrom": [[0.0, 5.901, 0.0], [-8.311, 0.0, 0.0], [0.167, -0.709, 38.791]], "species": ["Al", "Pd", "Pd", "Pd", "Pd", "Pd", "Al", "As", "Pd", "Pd", "Pd", "In", "Pd", "Pd", "Pd", "As", "In", "In", "As", "Pd", "Al", "As", "As", "Al", "As", "As", "In", "In", "Al", "As", "Al", "As", "As", "As", "In", "In", "Al", "As", "Al", "As", "As", "As", "In", "In", "Al", "As", "Al", "As", "As", "As", "In", "In", "Al", "Al", "As", "As", "As", "As", "In", "In", "Pd", "Pd", "Pd", "Pd", "Pd", "Pd", "Pd", "Al", "Al", "Al", "As", "As", "Pd", "Pd", "Pd", "Pd", "Pd", "Pd", "Pd", "Pd", "Pd", "Pd", "Pd", "Pd", "Pd", "Pd", "Pd", "Pd", "Pd", "Pd", "Pd", "Pd", "Pd", "Pd", "Pd", "Pd"], "cartesian_positions_angstrom": [[-0.799, 1.092, -14.9], [-6.501, 1.128, -14.566], [-6.392, 4.019, -14.438], [-3.59, 0.931, -14.426], [-0.861, 3.899, -14.415], [-3.633, 3.914, -14.26], [-5.204, 5.592, -12.963], [-2.181, 5.298, -12.861], [-1.776, 1.863, -12.638], [-7.985, 5.764, -12.623], [-5.086, 2.296, -12.533], [-7.661, 2.826, -12.381], [-3.214, 3.726, -11.264], [-3.672, 0.547, -10.945], [-6.066, 4.543, -10.86], [-7.951, 5.938, -10.162], [-5.682, 1.968, -9.854], [-1.524, 2.263, -9.848], [-4.216, 4.713, -9.239], [-1.652, 5.008, -9.164], [-0.114, 5.84, -7.307], [-2.116, 1.417, -7.346], [-6.326, 1.353, -7.317], [-4.212, 6.001, -7.142], [-4.156, 4.554, -5.194], [0.0, 4.554, -5.194], [-6.233, 2.951, -5.194], [-2.078, 2.951, -5.194], [-4.156, 0.0, -3.117], [-6.233, 1.348, -3.117], [0.0, 0.0, -3.117], [-2.078, 1.348, -3.117], [-4.156, 4.554, -1.039], [0.0, 4.554, -1.039], [-6.233, 2.951, -1.039], [-2.078, 2.951, -1.039], [-4.156, 0.0, 1.039], [-6.233, 1.348, 1.039], [0.0, 0.0, 1.039], [-2.078, 1.348, 1.039], [-4.156, 4.554, 3.117], [0.0, 4.554, 3.117], [-6.233, 2.951, 3.117], [-2.078, 2.951, 3.117], [-4.156, 0.0, 5.194], [-6.233, 1.348, 5.194], [0.0, 0.0, 5.194], [-2.078, 1.348, 5.194], [-8.309, 4.515, 7.23], [-4.162, 4.515, 7.23], [-6.237, 2.934, 7.298], [-2.081, 2.933, 7.311], [-8.261, 5.928, 9.208], [-4.209, 5.928, 9.208], [-2.08, 1.284, 9.385], [-6.235, 1.415, 9.448], [-8.153, 4.756, 11.416], [-4.314, 4.758, 11.417], [-2.076, 1.757, 11.987], [-6.232, 1.63, 12.161], [-2.079, 4.527, 12.284], [-6.232, 4.87, 12.931], [-8.252, 3.059, 13.226], [-4.214, 3.057, 13.229], [-3.88, 6.172, 13.527], [-0.27, 6.173, 13.522], [-2.073, 2.025, 14.781], [-2.077, 4.678, 14.927], [-4.906, 4.674, 15.26], [-7.564, 4.675, 15.26], [-7.839, 1.862, 15.358], [-4.633, 1.862, 15.358], [-0.736, 6.144, 16.652], [-3.419, 6.145, 16.643], [-6.236, 0.378, 16.692], [-6.236, 3.26, 16.834], [-0.724, 3.352, 16.835], [-3.428, 3.352, 16.825], [-7.62, 4.814, 18.692], [-4.847, 4.817, 18.671], [-2.085, 4.815, 18.723], [-7.643, 1.768, 18.735], [-4.818, 1.759, 18.707], [-2.08, 1.755, 18.706], [-6.208, 3.31, 20.494], [-3.474, 3.287, 20.531], [-0.713, 3.305, 20.529], [-6.22, 0.328, 20.59], [-3.472, 0.325, 20.617], [-0.703, 0.322, 20.611], [-4.829, 1.85, 22.452], [-2.101, 1.816, 22.46], [-7.623, 1.895, 22.364], [-4.837, 4.726, 22.448], [-2.073, 4.703, 22.479], [-7.629, 4.722, 22.438]]}, "structure_relaxed_in_r2scan": {"lattice_angstrom": [[0.0, 5.901, 0.0], [-8.311, 0.0, 0.0], [0.164, -0.694, 38.762]], "species": ["Al", "Pd", "Pd", "Pd", "Pd", "Pd", "Al", "As", "Pd", "Pd", "Pd", "In", "Pd", "Pd", "Pd", "As", "In", "In", "As", "Pd", "Al", "As", "As", "Al", "As", "As", "In", "In", "Al", "As", "Al", "As", "As", "As", "In", "In", "Al", "As", "Al", "As", "As", "As", "In", "In", "Al", "As", "Al", "As", "As", "As", "In", "In", "Al", "Al", "As", "As", "As", "As", "In", "In", "Pd", "Pd", "Pd", "Pd", "Pd", "Pd", "Pd", "Al", "Al", "Al", "As", "As", "Pd", "Pd", "Pd", "Pd", "Pd", "Pd", "Pd", "Pd", "Pd", "Pd", "Pd", "Pd", "Pd", "Pd", "Pd", "Pd", "Pd", "Pd", "Pd", "Pd", "Pd", "Pd", "Pd", "Pd"], "cartesian_positions_angstrom": [[-0.802, 1.089, -14.935], [-6.51, 1.091, -14.548], [-6.404, 4.008, -14.429], [-3.575, 0.925, -14.447], [-0.864, 3.894, -14.447], [-3.633, 3.874, -14.248], [-5.193, 5.576, -12.975], [-2.19, 5.322, -12.919], [-1.771, 1.866, -12.639], [-7.982, 5.696, -12.606], [-5.082, 2.262, -12.55], [-7.652, 2.776, -12.404], [-3.235, 3.742, -11.312], [-3.635, 0.554, -10.927], [-6.053, 4.516, -10.866], [-7.903, 6.013, -10.16], [-5.668, 1.954, -9.855], [-1.563, 2.29, -9.824], [-4.166, 4.708, -9.233], [-1.596, 5.012, -9.211], [-0.12, 5.841, -7.314], [-2.13, 1.399, -7.317], [-6.326, 1.363, -7.312], [-4.229, 6.008, -7.147], [-4.156, 4.554, -5.194], [0.0, 4.554, -5.194], [-6.233, 2.951, -5.194], [-2.078, 2.951, -5.194], [-4.156, 0.0, -3.117], [-6.233, 1.348, -3.117], [0.0, 0.0, -3.117], [-2.078, 1.348, -3.117], [-4.156, 4.554, -1.039], [0.0, 4.554, -1.039], [-6.233, 2.951, -1.039], [-2.078, 2.951, -1.039], [-4.156, 0.0, 1.039], [-6.233, 1.348, 1.039], [0.0, 0.0, 1.039], [-2.078, 1.348, 1.039], [-4.156, 4.554, 3.117], [0.0, 4.554, 3.117], [-6.233, 2.951, 3.117], [-2.078, 2.951, 3.117], [-4.156, 0.0, 5.194], [-6.233, 1.348, 5.194], [0.0, 0.0, 5.194], [-2.078, 1.348, 5.194], [-8.308, 4.512, 7.229], [-4.159, 4.512, 7.228], [-6.233, 2.935, 7.299], [-2.078, 2.932, 7.313], [-8.264, 5.92, 9.225], [-4.2, 5.918, 9.225], [-2.078, 1.275, 9.356], [-6.231, 1.394, 9.43], [-8.14, 4.752, 11.44], [-4.322, 4.744, 11.436], [-2.075, 1.762, 11.956], [-6.23, 1.627, 12.133], [-2.075, 4.462, 12.318], [-6.23, 4.92, 12.991], [-8.208, 3.047, 13.23], [-4.252, 3.046, 13.231], [-3.837, 6.165, 13.524], [-0.312, 6.168, 13.525], [-2.078, 2.064, 14.771], [-2.078, 4.68, 14.969], [-4.904, 4.681, 15.261], [-7.57, 4.679, 15.263], [-7.843, 1.872, 15.367], [-4.63, 1.865, 15.356], [-0.741, 6.155, 16.668], [-3.418, 6.155, 16.661], [-6.238, 0.397, 16.696], [-6.236, 3.27, 16.843], [-0.724, 3.364, 16.855], [-3.44, 3.36, 16.846], [-7.609, 4.822, 18.694], [-4.856, 4.824, 18.679], [-2.086, 4.825, 18.733], [-7.644, 1.766, 18.763], [-4.82, 1.757, 18.729], [-2.081, 1.754, 18.711], [-6.211, 3.311, 20.488], [-3.476, 3.288, 20.506], [-0.707, 3.321, 20.505], [-6.215, 0.312, 20.611], [-3.476, 0.321, 20.61], [-0.699, 0.314, 20.604], [-4.832, 1.849, 22.432], [-2.105, 1.839, 22.412], [-7.625, 1.894, 22.33], [-4.837, 4.713, 22.435], [-2.076, 4.696, 22.425], [-7.638, 4.717, 22.422]]}}, {"contact_face": "(111)", "contact_strains_percent": [3.6, -2.4], "area_angstrom2": 73.6, "formula": "Al21As39In20Pd66", "electron_barrier_eV": 0.62, "hole_barrier_eV": 0.74, "interface_energy_J_per_m2": -1.35, "rough_electron_barriers_at_the_semiconductors_upper_and_lower_faces_from_the_field_in_its_middle_eV": [0.86, 0.38], "depth_of_the_deepest_atom_whose_bonding_differs_from_the_bulks_angstrom": 4.1, "k_mesh": [4, 4, 1], "largest_force_eV_per_angstrom": 0.079, "relaxation_settled": true, "thickest_mixed_layer_angstrom": 7.3, "contact_atoms": 66, "contact_atoms_over_3.6_angstrom_from_the_semiconductors": 12, "structure_from_the_learned_potential": {"lattice_angstrom": [[4.156, 5.901, 0.0], [-8.311, 5.901, 0.0], [-0.88, -3.29, 38.95]], "species": ["As", "Al", "Pd", "Pd", "Pd", "Pd", "Pd", "Pd", "Pd", "Pd", "Pd", "Pd", "Al", "As", "Pd", "As", "Al", "In", "Pd", "Pd", "Pd", "Pd", "Pd", "Pd", "In", "As", "Pd", "Pd", "Pd", "Pd", "As", "In", "As", "Pd", "Pd", "In", "Al", "Al", "Al", "As", "As", "As", "As", "As", "As", "In", "In", "In", "Al", "As", "Al", "As", "Al", "As", "As", "As", "As", "In", "In", "In", "Al", "As", "Al", "As", "Al", "As", "As", "As", "As", "In", "In", "In", "Al", "As", "Al", "As", "Al", "As", "As", "As", "As", "In", "In", "In", "Al", "As", "Al", "Al", "As", "Pd", "As", "As", "Pd", "Pd", "As", "In", "As", "In", "As", "Pd", "Pd", "Pd", "Pd", "Pd", "Pd", "Pd", "In", "Pd", "Al", "Al", "Al", "As", "As", "Pd", "Pd", "Pd", "Pd", "Pd", "Pd", "Pd", "Pd", "Pd", "Pd", "In", "Pd", "Pd", "Pd", "Pd", "Pd", "Pd", "Pd", "Pd", "Pd", "Pd", "Pd", "Pd", "Pd", "Pd", "Pd", "Pd", "Pd", "Pd", "Pd", "Pd", "Pd", "Pd"], "cartesian_positions_angstrom": [[-6.305, 6.239, -15.806], [-0.993, 1.522, -15.412], [-1.036, 4.176, -15.244], [-3.897, 5.41, -15.26], [-3.356, 2.748, -15.196], [1.39, 2.799, -15.202], [-4.777, 10.748, -15.124], [-1.592, 6.93, -14.927], [1.053, 5.96, -14.98], [-2.024, 9.762, -14.926], [-4.206, 8.072, -14.921], [-7.277, 6.395, -13.529], [-2.564, 4.654, -13.422], [0.714, 4.157, -13.358], [-1.018, 2.406, -13.01], [-4.751, 6.379, -13.057], [-3.739, 9.936, -13.026], [-0.397, 8.386, -12.951], [-5.785, 8.612, -12.546], [-0.709, 5.755, -12.246], [2.416, 5.674, -12.376], [-2.852, 7.735, -12.271], [-5.788, 4.56, -11.612], [-2.728, 3.537, -11.182], [-7.902, 6.756, -10.888], [0.993, 6.967, -10.731], [0.482, 3.542, -10.748], [-4.306, 10.026, -10.456], [-4.827, 7.091, -10.462], [-1.036, 5.897, -9.504], [-3.92, 4.971, -9.603], [-2.305, 8.441, -9.706], [-6.058, 8.839, -9.184], [1.9, 5.381, -9.008], [-6.462, 5.343, -8.935], [-1.348, 3.3, -8.89], [-4.278, 11.454, -7.502], [0.06, 5.891, -7.285], [-4.193, 5.897, -7.275], [-2.074, 7.238, -7.329], [-6.327, 7.231, -7.285], [2.192, 7.25, -7.255], [-4.156, 4.554, -5.194], [-4.156, 10.455, -5.194], [0.0, 4.554, -5.194], [-2.078, 8.852, -5.194], [2.078, 2.951, -5.194], [-2.078, 2.951, -5.194], [-4.156, 5.901, -3.117], [-2.078, 7.249, -3.117], [4.156, 5.901, -3.117], [-6.233, 7.249, -3.117], [0.0, 5.901, -3.117], [2.078, 7.249, -3.117], [-4.156, 4.554, -1.039], [-4.156, 10.455, -1.039], [0.0, 4.554, -1.039], [-2.078, 8.852, -1.039], [2.078, 2.951, -1.039], [-2.078, 2.951, -1.039], [-4.156, 5.901, 1.039], [-2.078, 7.249, 1.039], [4.156, 5.901, 1.039], [-6.233, 7.249, 1.039], [0.0, 5.901, 1.039], [2.078, 7.249, 1.039], [-4.156, 4.554, 3.117], [-4.156, 10.455, 3.117], [0.0, 4.554, 3.117], [-2.078, 8.852, 3.117], [-6.233, 8.852, 3.117], [-2.078, 2.951, 3.117], [-4.156, 5.901, 5.194], [-2.078, 7.249, 5.194], [4.156, 5.901, 5.194], [-6.233, 7.249, 5.194], [0.0, 5.901, 5.194], [2.078, 7.249, 5.194], [0.127, 4.362, 7.027], [-4.176, 10.39, 7.277], [-4.22, 4.617, 7.301], [-2.115, 3.091, 7.18], [-2.076, 8.819, 7.354], [-6.145, 8.58, 7.48], [0.134, 5.672, 9.028], [1.989, 7.283, 9.151], [-4.265, 11.839, 9.272], [-4.47, 6.09, 9.294], [-1.962, 6.959, 9.388], [-6.428, 7.489, 9.849], [0.871, 3.834, 10.538], [-4.901, 4.374, 11.274], [3.03, 4.845, 11.402], [-3.036, 5.998, 11.513], [-7.333, 6.075, 11.718], [1.83, 7.39, 11.752], [-1.182, 7.764, 11.795], [-4.746, 8.077, 11.963], [-1.315, 4.125, 12.305], [-2.677, 9.773, 12.676], [1.076, 3.612, 13.01], [0.047, 6.233, 13.524], [-4.02, 4.44, 13.706], [-2.535, 7.325, 14.096], [-7.096, 6.358, 14.195], [-2.024, 2.37, 14.255], [2.73, 5.49, 14.295], [-5.049, 8.711, 14.546], [-1.742, 4.903, 14.855], [-0.325, 8.214, 15.034], [-2.823, 9.83, 15.14], [0.414, 2.643, 15.111], [-4.703, 6.305, 15.094], [-0.548, 0.985, 16.635], [-3.518, 4.763, 16.65], [-1.221, 6.427, 16.712], [-0.874, 3.717, 16.886], [-6.235, 5.826, 16.873], [-4.39, 10.173, 16.942], [-3.829, 7.542, 16.926], [1.097, 7.993, 16.96], [-1.551, 9.062, 17.01], [-6.513, 8.53, 17.032], [1.311, 5.335, 17.083], [-7.222, 7.061, 19.201], [0.688, 3.858, 19.287], [-1.924, 4.955, 19.17], [-4.569, 5.976, 19.177], [3.001, 5.51, 19.209], [0.279, 6.612, 19.237], [-2.304, 7.601, 19.204], [-4.94, 8.667, 19.241], [-1.503, 2.262, 19.231], [-4.083, 3.378, 19.208], [-2.695, 10.308, 19.186], [-6.591, 8.571, 21.53], [1.408, 5.368, 21.468], [-1.263, 6.417, 21.511], [-3.945, 7.405, 21.491], [-0.429, 1.062, 21.483], [1.074, 8.038, 21.526], [-1.52, 9.145, 21.35], [-4.334, 10.133, 21.462], [-0.899, 3.744, 21.606], [-3.474, 4.797, 21.643], [-6.166, 5.872, 21.527]]}, "structure_relaxed_in_r2scan": {"lattice_angstrom": [[4.156, 5.901, 0.0], [-8.311, 5.901, 0.0], [-0.871, -3.187, 38.973]], "species": ["As", "Al", "Pd", "Pd", "Pd", "Pd", "Pd", "Pd", "Pd", "Pd", "Pd", "Pd", "Al", "As", "Pd", "As", "Al", "In", "Pd", "Pd", "Pd", "Pd", "Pd", "Pd", "In", "As", "Pd", "Pd", "Pd", "Pd", "As", "In", "As", "Pd", "Pd", "In", "Al", "Al", "Al", "As", "As", "As", "As", "As", "As", "In", "In", "In", "Al", "As", "Al", "As", "Al", "As", "As", "As", "As", "In", "In", "In", "Al", "As", "Al", "As", "Al", "As", "As", "As", "As", "In", "In", "In", "Al", "As", "Al", "As", "Al", "As", "As", "As", "As", "In", "In", "In", "Al", "As", "Al", "Al", "As", "Pd", "As", "As", "Pd", "Pd", "As", "In", "As", "In", "As", "Pd", "Pd", "Pd", "Pd", "Pd", "Pd", "Pd", "In", "Pd", "Al", "Al", "Al", "As", "As", "Pd", "Pd", "Pd", "Pd", "Pd", "Pd", "Pd", "Pd", "Pd", "Pd", "In", "Pd", "Pd", "Pd", "Pd", "Pd", "Pd", "Pd", "Pd", "Pd", "Pd", "Pd", "Pd", "Pd", "Pd", "Pd", "Pd", "Pd", "Pd", "Pd", "Pd", "Pd", "Pd"], "cartesian_positions_angstrom": [[-6.349, 6.174, -15.778], [-1.08, 1.386, -15.33], [-1.037, 3.949, -15.3], [-3.888, 5.276, -15.297], [-3.388, 2.575, -15.192], [1.46, 2.752, -15.237], [-4.741, 10.621, -15.198], [-1.546, 6.877, -14.976], [1.026, 5.755, -15.068], [-2.003, 9.67, -14.934], [-4.161, 7.942, -14.948], [-7.499, 6.45, -13.548], [-2.332, 4.945, -13.555], [0.581, 3.934, -13.347], [-1.51, 2.527, -12.786], [-4.706, 6.255, -13.056], [-3.757, 9.844, -13.105], [-0.256, 8.589, -12.835], [-5.782, 8.456, -12.545], [-0.45, 5.919, -12.294], [2.448, 5.516, -12.596], [-2.75, 7.663, -12.338], [-5.928, 4.601, -11.684], [-2.919, 4.876, -11.218], [-8.092, 6.708, -10.903], [1.352, 6.962, -10.859], [0.472, 3.541, -10.806], [-4.285, 9.817, -10.588], [-4.789, 6.917, -10.366], [-0.753, 5.88, -9.535], [-4.436, 4.482, -9.273], [-2.245, 8.293, -9.754], [-6.076, 8.752, -9.286], [2.122, 5.28, -8.974], [-6.817, 5.361, -8.984], [-1.76, 3.287, -9.377], [-4.323, 11.723, -7.311], [0.178, 5.874, -7.291], [-4.13, 5.89, -7.289], [-2.01, 7.145, -7.352], [-6.239, 7.242, -7.3], [2.128, 7.45, -7.363], [-4.156, 4.554, -5.194], [-4.156, 10.455, -5.194], [0.0, 4.554, -5.194], [-2.078, 8.852, -5.194], [2.078, 2.951, -5.194], [-2.078, 2.951, -5.194], [-4.156, 5.901, -3.117], [-2.078, 7.249, -3.117], [4.156, 5.901, -3.117], [-6.233, 7.249, -3.117], [0.0, 5.901, -3.117], [2.078, 7.249, -3.117], [-4.156, 4.554, -1.039], [-4.156, 10.455, -1.039], [0.0, 4.554, -1.039], [-2.078, 8.852, -1.039], [2.078, 2.951, -1.039], [-2.078, 2.951, -1.039], [-4.156, 5.901, 1.039], [-2.078, 7.249, 1.039], [4.156, 5.901, 1.039], [-6.233, 7.249, 1.039], [0.0, 5.901, 1.039], [2.078, 7.249, 1.039], [-4.156, 4.554, 3.117], [-4.156, 10.455, 3.117], [0.0, 4.554, 3.117], [-2.078, 8.852, 3.117], [-6.233, 8.852, 3.117], [-2.078, 2.951, 3.117], [-4.156, 5.901, 5.194], [-2.078, 7.249, 5.194], [4.156, 5.901, 5.194], [-6.233, 7.249, 5.194], [0.0, 5.901, 5.194], [2.078, 7.249, 5.194], [0.142, 4.365, 7.03], [-4.151, 10.425, 7.292], [-4.181, 4.616, 7.281], [-2.087, 3.072, 7.203], [-2.059, 8.853, 7.33], [-6.113, 8.601, 7.489], [0.17, 5.664, 9.049], [2.032, 7.271, 9.176], [-4.224, 11.84, 9.322], [-4.438, 6.139, 9.243], [-1.927, 6.961, 9.31], [-6.398, 7.513, 9.853], [0.937, 3.841, 10.545], [-4.85, 4.397, 11.19], [3.114, 4.838, 11.5], [-3.041, 6.13, 11.471], [-7.191, 5.99, 11.676], [1.881, 7.414, 11.771], [-1.098, 7.792, 11.676], [-4.731, 8.121, 12.011], [-1.36, 4.191, 12.354], [-2.531, 9.706, 12.711], [1.041, 3.588, 12.999], [0.035, 6.245, 13.507], [-3.943, 4.455, 13.656], [-2.608, 7.294, 14.177], [-7.207, 6.32, 14.149], [-2.059, 2.34, 14.294], [2.625, 5.472, 14.373], [-5.126, 8.693, 14.589], [-1.701, 4.9, 14.877], [-0.38, 8.247, 15.011], [-2.887, 9.799, 15.151], [0.396, 2.621, 15.137], [-4.798, 6.252, 15.073], [-0.593, 0.954, 16.645], [-3.546, 4.764, 16.623], [-1.248, 6.42, 16.737], [-0.908, 3.706, 16.913], [-6.282, 5.818, 16.877], [-4.427, 10.134, 16.957], [-3.867, 7.51, 16.922], [1.037, 7.986, 16.949], [-1.59, 9.062, 17.014], [-6.578, 8.525, 17.086], [1.27, 5.332, 17.168], [-7.25, 7.037, 19.231], [0.638, 3.831, 19.331], [-1.967, 4.936, 19.175], [-4.615, 5.959, 19.177], [2.989, 5.495, 19.229], [0.235, 6.613, 19.269], [-2.355, 7.572, 19.202], [-4.992, 8.651, 19.276], [-1.564, 2.235, 19.235], [-4.132, 3.37, 19.222], [-2.738, 10.283, 19.191], [-6.598, 8.566, 21.55], [1.394, 5.345, 21.466], [-1.281, 6.392, 21.513], [-3.916, 7.41, 21.5], [-0.45, 1.062, 21.473], [1.06, 8.025, 21.531], [-1.568, 9.12, 21.367], [-4.347, 10.147, 21.489], [-0.9, 3.734, 21.599], [-3.493, 4.783, 21.628], [-6.154, 5.872, 21.503]]}}, {"contact_face": "(111)", "contact_strains_percent": [4.0, -2.7], "area_angstrom2": 73.6, "formula": "Al21As39In19Pd68", "electron_barrier_eV": 0.66, "hole_barrier_eV": 0.7, "interface_energy_J_per_m2": -1.32, "rough_electron_barriers_at_the_semiconductors_upper_and_lower_faces_from_the_field_in_its_middle_eV": [0.78, 0.55], "depth_of_the_deepest_atom_whose_bonding_differs_from_the_bulks_angstrom": 6.2, "k_mesh": [4, 4, 1], "largest_force_eV_per_angstrom": 0.05, "relaxation_settled": true, "thickest_mixed_layer_angstrom": 7.1, "contact_atoms": 68, "contact_atoms_over_3.6_angstrom_from_the_semiconductors": 15, "structure_from_the_learned_potential": {"lattice_angstrom": [[4.156, 5.901, 0.0], [-8.311, 5.901, 0.0], [1.47, -4.24, 39.136]], "species": ["Pd", "Pd", "Pd", "Pd", "Pd", "Pd", "Pd", "Pd", "Pd", "Pd", "Pd", "As", "Al", "Al", "Al", "As", "As", "Pd", "Pd", "Pd", "Pd", "Pd", "Pd", "Pd", "Pd", "Pd", "As", "Pd", "As", "Pd", "In", "Pd", "As", "In", "In", "Pd", "Al", "Al", "As", "Al", "As", "As", "As", "As", "As", "In", "In", "In", "Al", "As", "Al", "As", "Al", "As", "As", "As", "As", "In", "In", "In", "Al", "As", "Al", "As", "Al", "As", "As", "As", "As", "In", "In", "In", "Al", "As", "Al", "As", "Al", "As", "As", "As", "As", "In", "In", "In", "As", "Al", "Al", "As", "Al", "As", "Pd", "Pd", "As", "As", "In", "In", "Pd", "In", "As", "Pd", "Pd", "Al", "Pd", "Pd", "Pd", "Pd", "Pd", "Pd", "In", "Pd", "Pd", "Al", "As", "Pd", "As", "Pd", "Pd", "Pd", "Pd", "Pd", "Pd", "Pd", "Pd", "Al", "As", "Pd", "Pd", "Pd", "Pd", "Pd", "Pd", "Pd", "Pd", "Pd", "Pd", "Pd", "Pd", "Pd", "Pd", "Pd", "Pd", "Pd", "Pd", "Pd", "Pd", "Pd", "Pd"], "cartesian_positions_angstrom": [[-0.166, 0.951, -15.122], [-3.117, 7.971, -15.145], [-3.905, 5.249, -15.131], [-1.288, 5.852, -15.068], [-2.033, 3.139, -15.046], [-5.03, 10.096, -15.05], [-0.516, 8.539, -15.071], [-5.72, 7.412, -15.024], [-6.556, 4.717, -15.041], [1.339, 6.444, -15.001], [0.617, 3.756, -14.8], [0.996, 1.86, -13.282], [2.11, 5.158, -13.12], [-4.233, 8.768, -13.128], [-1.244, 4.363, -13.108], [-0.48, 7.189, -13.091], [-5.205, 4.997, -13.05], [-2.991, 6.412, -12.829], [-3.684, 11.268, -12.584], [-1.348, 1.685, -12.533], [-3.462, 3.411, -12.398], [-1.99, 8.879, -11.888], [0.714, 3.65, -11.711], [-5.589, 7.056, -11.671], [0.796, 6.34, -11.065], [-1.75, 5.087, -10.748], [3.227, 6.008, -10.597], [-4.448, 9.481, -10.595], [-3.384, 7.043, -10.491], [-4.396, 4.877, -9.767], [-2.696, 2.782, -9.738], [-7.138, 5.725, -9.382], [0.083, 4.664, -9.284], [-6.577, 8.442, -9.417], [-2.083, 9.096, -8.989], [-4.593, 9.352, -7.681], [-4.121, 5.684, -7.45], [-4.331, 11.774, -7.325], [2.054, 7.416, -7.384], [0.072, 5.98, -7.185], [-2.086, 7.16, -7.209], [-6.2, 7.06, -7.2], [-4.156, 4.554, -5.194], [-4.156, 10.455, -5.194], [0.0, 4.554, -5.194], [-2.078, 8.852, -5.194], [2.078, 2.951, -5.194], [-2.078, 2.951, -5.194], [-4.156, 5.901, -3.117], [-2.078, 7.249, -3.117], [4.156, 5.901, -3.117], [-6.233, 7.249, -3.117], [0.0, 5.901, -3.117], [2.078, 7.249, -3.117], [-4.156, 4.554, -1.039], [-4.156, 10.455, -1.039], [0.0, 4.554, -1.039], [-2.078, 8.852, -1.039], [2.078, 2.951, -1.039], [-2.078, 2.951, -1.039], [-4.156, 5.901, 1.039], [-2.078, 7.249, 1.039], [4.156, 5.901, 1.039], [-6.233, 7.249, 1.039], [0.0, 5.901, 1.039], [2.078, 7.249, 1.039], [-4.156, 4.554, 3.117], [-4.156, 10.455, 3.117], [0.0, 4.554, 3.117], [-2.078, 8.852, 3.117], [-6.233, 8.852, 3.117], [-2.078, 2.951, 3.117], [-4.156, 5.901, 5.194], [-2.078, 7.249, 5.194], [4.156, 5.901, 5.194], [-6.233, 7.249, 5.194], [0.0, 5.901, 5.194], [2.078, 7.249, 5.194], [0.016, 4.497, 7.222], [-4.113, 10.462, 7.238], [-4.148, 4.572, 7.299], [-6.182, 8.86, 7.27], [-2.05, 8.865, 7.243], [-2.097, 2.934, 7.34], [-2.009, 7.135, 9.186], [-4.058, 11.88, 9.248], [0.073, 5.823, 9.287], [2.12, 7.18, 9.449], [-5.075, 5.199, 9.527], [-6.215, 7.455, 9.503], [-2.175, 9.201, 10.524], [-3.878, 6.944, 10.795], [-0.354, 4.415, 11.288], [-3.807, 10.956, 11.558], [-2.988, 4.586, 11.739], [-1.715, 1.562, 12.071], [-5.57, 5.149, 12.328], [-5.996, 7.89, 12.26], [-1.95, 7.483, 12.397], [2.386, 4.711, 12.953], [-3.534, 9.197, 13.213], [0.185, 5.83, 13.255], [0.094, 8.564, 13.247], [0.053, 3.075, 13.395], [-7.73, 6.222, 13.892], [-3.686, 6.434, 13.89], [2.035, 7.103, 14.7], [-5.736, 8.158, 14.9], [-2.53, 4.152, 14.931], [-1.11, 6.712, 15.051], [-5.443, 4.527, 15.18], [-4.99, 10.568, 15.302], [-2.828, 8.438, 15.439], [0.662, 4.676, 15.59], [0.185, 2.147, 15.773], [-4.012, 7.236, 17.136], [3.088, 6.307, 17.156], [-2.758, 2.626, 17.155], [-3.285, 10.09, 17.193], [-6.643, 6.747, 17.183], [-1.992, 5.331, 17.248], [-1.274, 8.174, 17.332], [-5.922, 9.413, 17.332], [-4.657, 4.736, 17.542], [0.564, 6.045, 17.668], [-1.338, 1.997, 19.481], [2.067, 5.181, 19.481], [1.275, 2.453, 19.527], [-3.21, 4.165, 19.492], [0.15, 7.436, 19.573], [-0.561, 4.639, 19.443], [-5.139, 6.294, 19.501], [-1.76, 9.563, 19.587], [-2.498, 6.864, 19.517], [-3.632, 11.635, 19.515], [-4.372, 8.946, 19.519], [-2.832, 2.611, 21.782], [0.563, 5.802, 21.771], [-0.18, 3.142, 21.731], [-4.73, 4.755, 21.842], [-1.331, 7.962, 21.812], [-2.073, 5.302, 21.761], [-6.6, 6.867, 21.857], [-3.222, 10.138, 21.845], [-3.989, 7.434, 21.792], [3.217, 6.36, 21.774], [-5.858, 9.574, 21.766]]}, "structure_relaxed_in_r2scan": {"lattice_angstrom": [[4.156, 5.901, 0.0], [-8.311, 5.901, 0.0], [1.468, -4.191, 39.137]], "species": ["Pd", "Pd", "Pd", "Pd", "Pd", "Pd", "Pd", "Pd", "Pd", "Pd", "Pd", "As", "Al", "Al", "Al", "As", "As", "Pd", "Pd", "Pd", "Pd", "Pd", "Pd", "Pd", "Pd", "Pd", "As", "Pd", "As", "Pd", "In", "Pd", "As", "In", "In", "Pd", "Al", "Al", "As", "Al", "As", "As", "As", "As", "As", "In", "In", "In", "Al", "As", "Al", "As", "Al", "As", "As", "As", "As", "In", "In", "In", "Al", "As", "Al", "As", "Al", "As", "As", "As", "As", "In", "In", "In", "Al", "As", "Al", "As", "Al", "As", "As", "As", "As", "In", "In", "In", "As", "Al", "Al", "As", "Al", "As", "Pd", "Pd", "As", "As", "In", "In", "Pd", "In", "As", "Pd", "Pd", "Al", "Pd", "Pd", "Pd", "Pd", "Pd", "Pd", "In", "Pd", "Pd", "Al", "As", "Pd", "As", "Pd", "Pd", "Pd", "Pd", "Pd", "Pd", "Pd", "Pd", "Al", "As", "Pd", "Pd", "Pd", "Pd", "Pd", "Pd", "Pd", "Pd", "Pd", "Pd", "Pd", "Pd", "Pd", "Pd", "Pd", "Pd", "Pd", "Pd", "Pd", "Pd", "Pd", "Pd"], "cartesian_positions_angstrom": [[-0.171, 0.939, -15.142], [-3.122, 7.952, -15.145], [-3.898, 5.224, -15.119], [-1.287, 5.841, -15.084], [-2.033, 3.131, -15.054], [-5.035, 10.078, -15.072], [-0.515, 8.516, -15.091], [-5.727, 7.39, -15.031], [-6.547, 4.686, -15.053], [1.341, 6.437, -15.007], [0.616, 3.758, -14.849], [0.985, 1.888, -13.308], [2.114, 5.135, -13.138], [-4.248, 8.768, -13.142], [-1.231, 4.342, -13.129], [-0.438, 7.177, -13.093], [-5.223, 5.031, -13.052], [-2.937, 6.398, -12.84], [-3.704, 11.273, -12.649], [-1.374, 1.676, -12.568], [-3.456, 3.427, -12.409], [-2.002, 8.901, -11.954], [0.728, 3.648, -11.699], [-5.62, 7.096, -11.681], [0.831, 6.332, -11.064], [-1.708, 5.041, -10.78], [3.269, 6.027, -10.604], [-4.435, 9.509, -10.622], [-3.398, 7.063, -10.512], [-4.361, 4.88, -9.763], [-2.699, 2.795, -9.689], [-7.11, 5.717, -9.394], [0.109, 4.657, -9.267], [-6.527, 8.471, -9.384], [-2.052, 9.076, -9.026], [-4.533, 9.403, -7.698], [-4.151, 5.706, -7.458], [-4.292, 11.8, -7.325], [2.056, 7.402, -7.377], [0.056, 5.984, -7.185], [-2.096, 7.169, -7.221], [-6.201, 7.089, -7.174], [-4.156, 4.554, -5.194], [-4.156, 10.455, -5.194], [0.0, 4.554, -5.194], [-2.078, 8.852, -5.194], [2.078, 2.951, -5.194], [-2.078, 2.951, -5.194], [-4.156, 5.901, -3.117], [-2.078, 7.249, -3.117], [4.156, 5.901, -3.117], [-6.233, 7.249, -3.117], [0.0, 5.901, -3.117], [2.078, 7.249, -3.117], [-4.156, 4.554, -1.039], [-4.156, 10.455, -1.039], [0.0, 4.554, -1.039], [-2.078, 8.852, -1.039], [2.078, 2.951, -1.039], [-2.078, 2.951, -1.039], [-4.156, 5.901, 1.039], [-2.078, 7.249, 1.039], [4.156, 5.901, 1.039], [-6.233, 7.249, 1.039], [0.0, 5.901, 1.039], [2.078, 7.249, 1.039], [-4.156, 4.554, 3.117], [-4.156, 10.455, 3.117], [0.0, 4.554, 3.117], [-2.078, 8.852, 3.117], [-6.233, 8.852, 3.117], [-2.078, 2.951, 3.117], [-4.156, 5.901, 5.194], [-2.078, 7.249, 5.194], [4.156, 5.901, 5.194], [-6.233, 7.249, 5.194], [0.0, 5.901, 5.194], [2.078, 7.249, 5.194], [0.009, 4.504, 7.234], [-4.123, 10.469, 7.242], [-4.156, 4.559, 7.275], [-6.185, 8.859, 7.277], [-2.062, 8.861, 7.23], [-2.102, 2.931, 7.343], [-2.022, 7.142, 9.177], [-4.064, 11.855, 9.28], [0.048, 5.844, 9.297], [2.117, 7.165, 9.431], [-5.074, 5.178, 9.521], [-6.227, 7.429, 9.479], [-2.224, 9.212, 10.523], [-3.906, 6.963, 10.781], [-0.355, 4.408, 11.293], [-3.817, 10.961, 11.571], [-2.996, 4.594, 11.764], [-1.721, 1.553, 12.053], [-5.551, 5.159, 12.322], [-6.034, 7.867, 12.239], [-1.939, 7.48, 12.362], [2.348, 4.678, 12.976], [-3.518, 9.218, 13.249], [0.188, 5.845, 13.265], [0.118, 8.514, 13.281], [0.016, 3.052, 13.393], [-7.702, 6.189, 13.936], [-3.696, 6.46, 13.892], [2.07, 7.092, 14.702], [-5.745, 8.187, 14.893], [-2.557, 4.158, 14.946], [-1.119, 6.664, 15.069], [-5.426, 4.56, 15.196], [-5.01, 10.569, 15.303], [-2.792, 8.44, 15.435], [0.659, 4.658, 15.594], [0.164, 2.123, 15.772], [-4.007, 7.254, 17.129], [3.098, 6.297, 17.182], [-2.712, 2.632, 17.176], [-3.26, 10.09, 17.186], [-6.634, 6.763, 17.191], [-2.006, 5.325, 17.267], [-1.239, 8.163, 17.336], [-5.914, 9.426, 17.341], [-4.66, 4.75, 17.569], [0.575, 6.056, 17.651], [-1.323, 1.977, 19.487], [2.078, 5.176, 19.497], [1.286, 2.442, 19.536], [-3.192, 4.151, 19.498], [0.166, 7.43, 19.576], [-0.544, 4.647, 19.436], [-5.117, 6.288, 19.503], [-1.751, 9.56, 19.585], [-2.487, 6.857, 19.521], [-3.615, 11.625, 19.509], [-4.365, 8.936, 19.518], [-2.837, 2.618, 21.791], [0.557, 5.824, 21.772], [-0.194, 3.167, 21.712], [-4.722, 4.769, 21.827], [-1.331, 7.981, 21.807], [-2.076, 5.324, 21.754], [-6.6, 6.883, 21.851], [-3.219, 10.159, 21.835], [-3.986, 7.458, 21.784], [3.211, 6.379, 21.778], [-5.863, 9.582, 21.755]]}}], "notes_on_the_results": {"notes": ["in all of its cells the two crystals have mixed, so the interface isn't abrupt: the barrier there is that of the mixed layer found, and not of the contact's own crystal and face, and the interface energy includes the heat of that reaction, as far as this thin cell and short search let it go", "the search could add or remove atoms at the chemical potentials given, as if from a reservoir, and the interface energy includes what that gained; had the two crystals been their only source, with pure elements left over or the alloy's proportions shifted, the same cells would give −1.46 J/m², or less if those elements reacted in turn"]}, "run_times": ["structure search with the learned potential PET-MAD, 8 runs (95 to 187 atoms): 576 to 1,373 s each on 16 vCPUs (AMD EPYC).", "r²SCAN relaxation in our DFT code, 4 runs (95 to 147 atoms): 105 to 569 s each on 16 vCPUs (AMD EPYC).", "r²SCAN single point in our DFT code (95 atoms): 501 s on 16 vCPUs (Intel Xeon).", "r²SCAN single point in our DFT code (96 atoms): 143 s on 16 vCPUs (AMD EPYC).", "r²SCAN single point in our DFT code, 2 runs (146 to 147 atoms): 146 to 215 s each on 60 vCPUs (AMD EPYC)."]}